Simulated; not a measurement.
{"formula": "La3Ni4Ge4", "space_group": "Immm", "property": "optical response and colour of a metal", "method": {"name": "r²SCAN", "program": "dft", "known_error": "In our tests on 21 metals, its reflectance near 633 nm missed the measured one by 4 percentage points in the median, but by 19 to 28 in copper, TiN and AuAl₂, and in an earlier test by 38 in VN."}, "notes": ["The spectrum is that of independent particles, without local fields or spin–orbit coupling. The free electrons' damping isn't calculated, but taken as 0.1 eV. The transitions between bands are smeared by 0.1 eV, and their lifetimes, which would smooth peaks and dips, are left out.", "A reflectance is a flat surface's at normal incidence, and the colour is that of its mirror reflection in daylight. They and ε are means over polarisations. The film is free-standing and has that mean ε, and the sunlight is AM1.5G. The sphere is far smaller than the wavelength, and a value for a range is a mean over photon energy.", "r²SCAN misplaces the f levels of La, so the transitions from or to them are unreliable.", "The lowest plasmon is taken as the first energy at which ε₁ rises through zero with an ε₂ under 2, or under 5 if that zero is sharp. The strongest peak of energy loss can lie far higher. Over 8 eV ε₁ often grazes zero, so the plasmon can be many eV wide, and another zero could have counted. Its energy hasn't been tested against measurement."], "structure": {"cell": {"a": 4.232, "b": 4.197, "c": 23.947}, "sites": [["La", "2a", 0, 0, 0], ["La", "4j", 0.5, 0, 0.3489], ["Ni", "4i", 0, 0, 0.2483], ["Ni", "4j", 0.5, 0, 0.0998], ["Ge", "4i", 0, 0, 0.4461], ["Ge", "4j", 0.5, 0, 0.2005]], "relaxed_in": "r²SCAN", "starting_structure": "a calculated one from the Open Quantum Materials Database"}, "values": {"unscreened_plasma_energy_of_free_electrons_eV": 3.18, "least_unscreened_plasma_energy_over_polarisations_eV": 2.65, "polarisation_of_plasmon_and_onset": "along b", "lowest_plasmon_eV": 14.69, "interband_onset_eV": null, "reflectance_percent": {"450 nm": 41, "550 nm": 43, "633 nm": 45, "650 nm": 46}, "permittivity_at_633_nm": {"ε1": 0.76, "ε2": 12}, "interband_ε2": {"0.5 eV": 59, "0.75 eV": 39, "1 eV": 26, "1.25 eV": 20, "1.5 eV": 16, "2 eV": 12, "3 eV": 11, "5 eV": 9.2}, "colour_CIELAB": {"L*": 71, "a*": 1, "b*": 2, "C*": 3}, "sunlight_absorbed_by_an_opaque_piece_percent": 48, "daylight_through_a_10_nm_film_percent": 36, "width_of_hyperbolic_range_eV": 0.0, "absorption_of_a_small_sphere_in_water_um2_per_um3": {"400 to 700 nm": 19, "700 to 1350 nm": 7.5}, "mean_interband_ε2_from_800_to_2500_nm": 30}, "ground_state": {"method": "r²SCAN", "program": "dft", "energy_above_hull_meV_per_atom": 0, "magnetic_order": "none"}, "notes_on_the_results": {"notes": ["The free electrons' plasma energy is 3.18 eV (3.4 along a, 3.4 along b and 2.6 along c). The plasmon is given for light polarised along b, where the crystal conducts best. That polarisation's ε₁ first rises through zero at 1.87 eV, but with an ε₂ of 12 that is too damped to count as a plasmon. The lowest zero that is sharp, or has little loss, is the plasmon at 14.69 eV.", "For light polarised along b, the ε₂ of the transitions between bands is already over 1 at 0.3 eV, the lowest energy that is looked at, so no onset is given. A clear window, in which it stays under 1 just above the plasmon, is looked for only where the plasmon lies under 5 eV.", "At 633 nm, by axis, ε is 3.9 + 13i along a, 0.72 + 11i along b and −2.3 + 12i along c. Depending on the polarisation, it reflects 43% along a, 43% along b and 49% along c, a contrast of 7 points by the unrounded values.", "The absorption of a small sphere of it in water has no strong, clear peak between 0.5 and 5 eV, but rises to 49 μm² per μm³ by 5 eV. The sphere's plasmon needs ε₁ near −3.5 and a small ε₂.", "From 1.13 eV to 2.28 eV, ε₁ is negative for one polarisation and positive for another, and that is the widest of several such stretches. But to count as hyperbolic it has to be larger in size than ε₂ in both, and no such range is 0.05 eV wide. Within that stretch it comes nearest at 1.33 eV, where ε is 5.7 + 15i along a, −4.0 + 20i along b and −14 + 23i along c."]}, "run_times": {"this_property": ["r²SCAN single point with independent-particle optics (11 atoms, 288 k-points, 118 empty bands): 49 min on 4 vCPUs (AMD EPYC)."]}}